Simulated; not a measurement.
{"material": "amorphous Y₀.₈Sc₀.₂O₀.₉₁N₀.₃₉ on 4H-SiC", "family": "amorphous insulators on GaN and silicon carbide", "design": {"channel": "4H-SiC", "host": "Y", "guest": "Sc", "share": 0.2, "nitrogen": 0.3}, "what": "one cell of amorphous Y₀.₈Sc₀.₂O₀.₉₁N₀.₃₉", "formula": "Sc9Y36N17O42", "method": "Quenched from the melt with the learned potential PET-MAD, which also gave the vibrations, and relaxed with its cell in r²SCAN (our DFT code). The gap with vibrations is from one snapshot, so its difference from the gap at rest is noisy. A gap is at Γ. It passes over one filled level for every 20 anions, and up to as many empty ones that are spread over fewer than ten atoms. The optical permittivity is from r²SCAN in VASP.", "check_against_measurements": {"summary": "Barriers for holes were compared with 18 photoemission values from three groups, mostly of simple oxides on GaN. A change of insulator within one group's values was 0.63 eV off, against 1.03 eV for predicting no change, but among the metal oxides alone it was hardly better than predicting no change. Barriers for electrons failed the same check (1.6 eV off, no better than no change), and oxynitrides, the interface's own dipole and the other properties are unchecked.", "properties": {"barrier for holes": {"bar": "missed, with an error in a change of 0.63 eV, where 0.5 was allowed and predicting no change gives 1.03", "least_change_taken_as_resolved": "0.65 eV"}}, "failed": {"barrier for electrons": "an error in a change of 1.63 eV, against a bar of 0.50 and 1.60 for predicting no change"}}, "known_limit": "Against 12 measured cases on GaN and SiC, ten of this method's conduction edges were within about 0.8 eV, as often high as low. MgO's was about 3 eV too low, and that of an oxide of Al and Ti 1.5 eV too high. So a change in the barrier for electrons between insulators was no better than predicting none.", "caveats": ["By our own rule, a cell is partly crystallised if its cations' strongest Bragg peak is over half a perfect crystal's. Glassy ones have 0.15 to 0.4 of it, and some lie between.", "The hybrid's gaps of these glasses can miss those of real films by about 2 eV either way. Silica's is 9.9 eV against a measured 8.9 (Afanas'ev and Stesmans, 2000), and MgO's barriers on GaN are 2.3 eV for holes and 0.1 for electrons, against a measured 1.2 and 2.8 (Supardan and colleagues, 2019)."], "quench_ps": 13.8, "partly_crystallised": false, "density_g_cm3": 4.741, "optical_permittivity_zz": 4.649, "gap_ev": {"r2scan": 2.569, "hse06": 3.322, "dielectric_dependent_pbe0": 3.793, "dielectric_dependent_pbe0_with_vibrations": 3.57}, "cations": {"Sc": {"anions_around": 5.444, "median_bond_angstrom": 2.115}, "Y": {"anions_around": 5.75, "median_bond_angstrom": 2.312}}, "largest_force_left_ev_angstrom": 0.028, "structure_from_learned_potential": {"lattice_angstrom": [[11.694, 0.0, 0.0], [0.0, 11.694, 0.0], [0.0, 0.0, 11.694]], "sites_fractional": [["Sc", 0.2563, 0.3074, 0.2586], ["Sc", 0.2871, 0.3557, 0.9146], ["O", 0.5666, 0.0746, 0.3673], ["Y", 0.6561, 0.0667, 0.9604], ["O", 0.4826, 0.7575, 0.996], ["O", 0.0763, 0.2776, 0.2458], ["N", 0.8265, 0.1127, 0.5055], ["Y", 0.761, 0.5024, 0.791], ["O", 0.2259, 0.0794, 0.9594], ["Y", 0.0351, 0.7106, 0.056], ["Sc", 0.1875, 0.9341, 0.0377], ["O", 0.251, 0.5268, 0.8812], ["Y", 0.1701, 0.4007, 0.5385], ["Y", 0.6919, 0.2136, 0.4152], ["Sc", 0.8709, 0.2462, 0.8573], ["Y", 0.9178, 0.9798, 0.1102], ["O", 0.5789, 0.8213, 0.2123], ["O", 0.497, 0.7032, 0.4577], ["O", 0.0444, 0.4978, 0.4335], ["N", 0.9065, 0.1477, 0.0008], ["O", 0.5612, 0.2197, 0.5594], ["Y", 0.29, 0.5411, 0.1027], ["Y", 0.4159, 0.8271, 0.5678], ["N", 0.4055, 0.2683, 0.8206], ["Y", 0.4177, 0.168, 0.4381], ["O", 0.1053, 0.5317, 0.6604], ["N", 0.7049, 0.6403, 0.919], ["Y", 0.6905, 0.968, 0.2811], ["Y", 0.8495, 0.9191, 0.5151], ["O", 0.9686, 0.5693, 0.9607], ["O", 0.8073, 0.3637, 0.4749], ["N", 0.0289, 0.8866, 0.9782], ["O", 0.7429, 0.824, 0.3864], ["O", 0.8791, 0.4224, 0.1988], ["Y", 0.0564, 0.4688, 0.8312], ["O", 0.5974, 0.5071, 0.4216], ["Y", 0.6326, 0.6821, 0.3285], ["Y", 0.406, 0.5201, 0.3908], ["O", 0.8997, 0.3832, 0.7374], ["O", 0.8174, 0.6111, 0.3725], ["N", 0.3433, 0.4897, 0.5698], ["N", 0.2851, 0.2254, 0.5787], ["Y", 0.1542, 0.6716, 0.3831], ["Y", 0.773, 0.7929, 0.7589], ["O", 0.2439, 0.7506, 0.5775], ["O", 0.3298, 0.9544, 0.1396], ["O", 0.4645, 0.0419, 0.9327], ["Y", 0.6719, 0.7936, 0.0396], ["Y", 0.5152, 0.6013, 0.8888], ["O", 0.6966, 0.1837, 0.8157], ["O", 0.1609, 0.0121, 0.7157], ["O", 0.424, 0.3376, 0.3324], ["Y", 0.1018, 0.8659, 0.5887], ["Y", 0.7929, 0.2656, 0.1283], ["O", 0.5748, 0.2246, 0.067], ["Y", 0.3974, 0.7849, 0.1725], ["Y", 0.1002, 0.2082, 0.0515], ["O", 0.8114, 0.1367, 0.2581], ["N", 0.4508, 0.987, 0.6761], ["N", 0.4568, 0.7104, 0.7214], ["Y", 0.2824, 0.6106, 0.7006], ["N", 0.6643, 0.9037, 0.8713], ["N", 0.5777, 0.4612, 0.7523], ["Y", 0.9704, 0.1289, 0.3625], ["O", 0.2274, 0.7238, 0.0788], ["O", 0.8483, 0.7425, 0.1279], ["O", 0.9407, 0.8816, 0.697], ["O", 0.3115, 0.1366, 0.2864], ["O", 0.6654, 0.5433, 0.1905], ["Sc", 0.1361, 0.134, 0.588], ["Y", 0.9147, 0.5914, 0.5362], ["Y", 0.4441, 0.3421, 0.6504], ["Y", 0.5826, 0.5959, 0.6014], ["O", 0.4646, 0.456, 0.0012], ["N", 0.9966, 0.755, 0.4677], ["O", 0.4315, 0.5923, 0.211], ["Y", 0.0077, 0.0068, 0.8238], ["N", 0.2894, 0.305, 0.0906], ["N", 0.1063, 0.0153, 0.464], ["O", 0.2766, 0.8056, 0.3307], ["O", 0.0344, 0.6473, 0.2384], ["O", 0.0998, 0.0291, 0.1629], ["Y", 0.6283, 0.0656, 0.6654], ["Sc", 0.0383, 0.4549, 0.2723], ["Sc", 0.7531, 0.4565, 0.3377], ["Y", 0.3287, 0.1002, 0.7811], ["N", 0.2237, 0.4857, 0.2839], ["O", 0.0381, 0.2562, 0.5127], ["O", 0.7684, 0.3769, 0.9605], ["O", 0.7037, 0.9032, 0.6229], ["N", 0.7666, 0.6321, 0.6527], ["O", 0.6715, 0.3225, 0.2631], ["Y", 0.8044, 0.5499, 0.0633], ["Sc", 0.8902, 0.26, 0.5945], ["N", 0.1162, 0.3069, 0.8929], ["O", 0.7282, 0.969, 0.0993], ["Sc", 0.9003, 0.7549, 0.3094], ["Y", 0.4839, 0.8742, 0.8403], ["Y", 0.5718, 0.3222, 0.8962], ["Y", 0.5299, 0.4027, 0.1756], ["Y", 0.212, 0.98, 0.3049], ["Y", 0.3879, 0.1285, 0.0832], ["O", 0.9434, 0.1548, 0.7303], ["O", 0.9116, 0.9364, 0.2991]]}, "structure_after_r2scan": {"lattice_angstrom": [[11.153, -0.181, 0.087], [-0.181, 11.993, -0.32], [0.087, -0.32, 11.836]], "sites_fractional": [["Sc", 0.2649, 0.2862, 0.2697], ["Sc", 0.2975, 0.3682, 0.9413], ["O", 0.5435, 0.088, 0.3657], ["Y", 0.6979, 0.0593, 0.9395], ["O", 0.4856, 0.7491, 0.0031], ["O", 0.0632, 0.278, 0.2378], ["N", 0.7698, 0.1251, 0.5292], ["Y", 0.7794, 0.5233, 0.811], ["O", 0.2141, 0.0717, 0.9269], ["Y", 0.0282, 0.7238, 0.0656], ["Sc", 0.1927, 0.9352, 0.0219], ["O", 0.279, 0.5068, 0.8329], ["Y", 0.1619, 0.4058, 0.5266], ["Y", 0.6306, 0.2516, 0.4283], ["Sc", 0.9212, 0.2674, 0.8759], ["Y", 0.9251, 0.9843, 0.1122], ["O", 0.5813, 0.8304, 0.2189], ["O", 0.5315, 0.6768, 0.4617], ["O", 0.0144, 0.4722, 0.4316], ["N", 0.9094, 0.1315, 0.9863], ["O", 0.5221, 0.2246, 0.5826], ["Y", 0.2709, 0.5656, 0.1427], ["Y", 0.4648, 0.823, 0.5721], ["N", 0.4055, 0.2649, 0.851], ["Y", 0.3814, 0.1204, 0.4772], ["O", 0.1004, 0.5455, 0.6493], ["N", 0.6865, 0.6123, 0.9539], ["Y", 0.6767, 0.9904, 0.2794], ["Y", 0.8456, 0.9574, 0.5201], ["O", 0.959, 0.5795, 0.9497], ["O", 0.8133, 0.3297, 0.4419], ["N", 0.0237, 0.8828, 0.9685], ["O", 0.7797, 0.8598, 0.3645], ["O", 0.876, 0.4225, 0.2046], ["Y", 0.0722, 0.4835, 0.8295], ["O", 0.6084, 0.4477, 0.4582], ["Y", 0.6462, 0.6952, 0.3164], ["Y", 0.428, 0.5032, 0.3896], ["O", 0.9051, 0.3876, 0.755], ["O", 0.8114, 0.6154, 0.382], ["N", 0.3537, 0.4904, 0.565], ["N", 0.2621, 0.228, 0.6152], ["Y", 0.2057, 0.6989, 0.3799], ["Y", 0.7564, 0.8024, 0.7319], ["O", 0.2668, 0.7557, 0.5563], ["O", 0.3782, 0.9532, 0.0457], ["O", 0.5048, 0.052, 0.8505], ["Y", 0.6786, 0.7853, 0.0414], ["Y", 0.4978, 0.5876, 0.8983], ["O", 0.7225, 0.1856, 0.784], ["O", 0.1518, 0.0121, 0.7071], ["O", 0.4383, 0.3232, 0.3211], ["Y", 0.109, 0.8751, 0.5828], ["Y", 0.8072, 0.2564, 0.1312], ["O", 0.5942, 0.2095, 0.0403], ["Y", 0.3935, 0.8175, 0.1673], ["Y", 0.1151, 0.2031, 0.0585], ["O", 0.8442, 0.1102, 0.2505], ["N", 0.417, 0.9996, 0.6127], ["N", 0.472, 0.7171, 0.7305], ["Y", 0.2902, 0.6214, 0.6808], ["N", 0.6743, 0.8837, 0.8816], ["N", 0.5868, 0.4554, 0.763], ["Y", 0.9433, 0.205, 0.3845], ["O", 0.2273, 0.7461, 0.072], ["O", 0.8283, 0.7097, 0.153], ["O", 0.9277, 0.8918, 0.6851], ["O", 0.242, 0.1435, 0.352], ["O", 0.6306, 0.5246, 0.2243], ["Sc", 0.0968, 0.1435, 0.6087], ["Y", 0.9353, 0.6032, 0.5382], ["Y", 0.4132, 0.3511, 0.6754], ["Y", 0.5958, 0.5694, 0.6061], ["O", 0.4162, 0.4791, 0.0361], ["N", 0.026, 0.7493, 0.4553], ["O", 0.3784, 0.6527, 0.2608], ["Y", 0.0069, 0.0068, 0.8313], ["N", 0.3088, 0.2718, 0.0978], ["N", 0.041, 0.0219, 0.4808], ["O", 0.2751, 0.861, 0.3244], ["O", 0.0829, 0.6138, 0.215], ["O", 0.1215, 0.04, 0.141], ["Y", 0.6085, 0.0752, 0.6544], ["Sc", 0.0478, 0.4543, 0.2724], ["Sc", 0.7531, 0.4516, 0.3407], ["Y", 0.3207, 0.1028, 0.7525], ["N", 0.2362, 0.4592, 0.3134], ["O", 0.0153, 0.2726, 0.5468], ["O", 0.7813, 0.3632, 0.9743], ["O", 0.6666, 0.8986, 0.6091], ["N", 0.7798, 0.6272, 0.663], ["O", 0.673, 0.3046, 0.2516], ["Y", 0.799, 0.5369, 0.079], ["Sc", 0.8528, 0.2519, 0.6332], ["N", 0.0968, 0.3332, 0.9278], ["O", 0.7264, 0.9727, 0.0973], ["Sc", 0.9167, 0.7528, 0.3154], ["Y", 0.4778, 0.8664, 0.868], ["Y", 0.6085, 0.3061, 0.8712], ["Y", 0.5189, 0.3593, 0.1585], ["Y", 0.1416, 0.9838, 0.3146], ["Y", 0.4073, 0.131, 0.0053], ["O", 0.9625, 0.1613, 0.7348], ["O", 0.0116, 0.8581, 0.2205]]}, "run_times": ["r²SCAN and HSE06 on the channel's crystal in our DFT code (8 atoms): 8 s on 16 vCPUs (Intel Xeon).", "melt, quench and vibrations of the glass with PET-MAD, 6 runs (104 atoms): 663 to 1,874 s each on 4 vCPUs (AMD EPYC, Intel Xeon).", "r²SCAN relaxation of the glass in our DFT code, 6 runs (104 atoms): 215 to 1,528 s each on 16 vCPUs (Intel Xeon).", "levels of the glass in our DFT code, once with HSE06 and twice with dielectric-dependent PBE0, 6 runs (104 atoms): 352 to 509 s each on 16 vCPUs (Intel Xeon).", "melt and quench of the insulator on the channel with PET-MAD, 10 runs (273 atoms): 1,063 to 1,274 s each on 16 vCPUs (AMD EPYC, Intel Xeon).", "r²SCAN relaxation of the stack in our DFT code, 10 runs (369 atoms): 383 to 581 s each on 16 vCPUs (Intel Xeon)."]}